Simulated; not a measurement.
{"formula": "Ca2YTaO6", "space_group": "I4/m", "property": "band gap", "method": {"name": "HSE06, without phonons or spin–orbit coupling, but for the values that name the coupling", "program": "dft"}, "notes": ["HSE06's band edges were sought on its k-mesh, at points where the ground state's bands lie at or near their edges, and where its own levels pointed to a narrower gap. So a place that symmetry doesn't fix is usually taken from those bands, and is only rough.", "The change that spin–orbit coupling makes to the gap is from HSE06 made self-consistent with it.", "Coordinates of k are in the reciprocal axes of the conventional cell."], "values": {"band_gap_eV": 5.45, "gap_type": "indirect", "valence_top_at": "near k = (0.12, 0.4, 0.25)", "conduction_bottom_at": "Γ", "least_direct_gap_eV": 5.49, "least_direct_gap_at": "Γ", "band_gap_with_spin_orbit_eV": 5.35, "gap_type_with_spin_orbit": "indirect, but nearly direct", "least_direct_gap_with_spin_orbit_eV": 5.37}, "structure": {"cell": {"a": 5.686, "c": 8.28}, "sites": [["Ca", "4d", 0, 0.5, 0.25], ["Y", "2a", 0, 0, 0], ["Ta", "2b", 0, 0, 0.5], ["O", "4e", 0, 0, 0.2621], ["O", "8h", 0.1865, 0.3451, 0]], "relaxed_in": "r²SCAN", "starting_structure": "a calculated one from the Alexandria database"}, "ground_state": {"method": "r²SCAN", "program": "dft", "energy_above_hull_meV_per_atom": 89, "band_gap_eV": 4.37, "band_gap_with_spin_orbit_eV": 4.28, "magnetic_order": "none"}, "notes_on_the_results": {"notes": ["The remaining notes are on the crystal's structure and ground state.", "Another structure of this formula, one from Alexandria in space group P2_1/c, lies 86 meV per atom below the crystal."], "on_the_method": {"known_error": "In our tests on 35 oxides of early transition metals to which it gave over 4 eV, HSE06's gap was always wider than the measured one, mostly an edge of absorption, by 1.0 eV on average."}}, "run_times": {"this_property": ["HSE06 single point with band energies, 2 runs (10 atoms): 9 s (3×3×3 k-mesh, bands at 2 k-points) and 17 s (4×4×4 k-mesh, bands at 4 k-points) on 16 vCPUs (Intel Xeon).", "HSE06+SOC single point with band energies (10 atoms, 3×3×3 k-mesh, bands at 2 k-points): 34 s on 16 vCPUs (Intel Xeon).", "Together these used 16 vCPU-minutes."]}}